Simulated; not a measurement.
{"formula": "RbTcO4", "space_group": "I4_1/a", "property": "relaxed structure and formation energy", "method": {"name": "r²SCAN", "program": "dft", "known_error": "On oxides and halides in our tests, it missed measured formation enthalpies by 0.07 eV per atom and volumes by 1% on average. Its competing phases and elements may have used any of our builds. Put on one zero, their energies agreed within 0.13 meV per atom in nine of ten, but about one magnetic run in fifty ended in another state."}, "notes": ["A learned potential took the relaxation's first steps, and DFT finished it. No distortion of lower symmetry was looked for, except any that an order of spins or orbitals brings, so the crystal may be unstable against one.", "The hull is built from a list of measured and predicted phases of these elements, in the same method. Most of those were relaxed by a learned potential and then loosely by DFT, which in a few left the potential's cell as it was.", "In our tests the cohesive energies of 22 transition metals missed by 0.4 eV per atom on average, and a compound carries its elements' errors in proportion.", "The density takes Tc's mass number as 98.", "The formation energy is relative to bcc Rb, hcp Tc and O₂ molecules.", "Technetium has no stable isotope, so this crystal is radioactive.", "The gap in r²SCAN is typically 20 to 30% too narrow, by our tests."], "structure": {"origin_choice": 2, "cell": {"a": 5.842, "c": 13.137}, "sites": [["Rb", "4a", 0, 0.25, 0.125], ["Tc", "4b", 0, 0.25, 0.625], ["O", "16f", 0.1115, 0.0365, 0.6996]], "relaxed_in": "r²SCAN", "before_relaxation": {"source": "a calculated one from the Materials Project", "space_group": "I4_1/a", "origin_choice": 2, "cell": {"a": 5.791, "c": 13.249}, "sites": [["Rb", "4a", 0, 0.25, 0.125], ["Tc", "4b", 0, 0.25, 0.625], ["O", "16f", 0.1082, 0.0332, 0.6988]]}}, "values": {"formation_energy_eV_per_atom": -1.848, "energy_above_hull_meV_per_atom": 0, "cohesive_energy_eV_per_atom": 4.91, "band_gap_eV": 3.88, "gap_is_direct": true, "least_direct_gap_eV": 3.88, "density_g_per_cm3": 3.67, "volume_Å3_per_atom": 18.68, "magnetic_order": "none", "dimensions_of_bonding": 3, "is_polar": false, "nearest_neighbours_Å": {"Tc–O": 1.71, "Rb–O": 2.92}, "neighbours": {"Rb": "8 O (4 at 2.92 and 4 at 2.99 Å) [RbO₈ triangular dodecahedron]", "Tc": "4 O at 1.71 Å [TcO₄ tetrahedron]", "O": "1 Tc at 1.71 Å and 2 Rb at 2.92 and 2.99 Å"}, "lowest_mixture_of_other_formulas": [{"formula": "Rb3Tc2O8", "space_group": "R-3m", "share_of_atoms": 0.722, "formation_energy_eV_per_atom": -1.867, "structure_is_from": "Alexandria"}, {"formula": "Tc2O7", "space_group": "Pbca", "share_of_atoms": 0.25, "formation_energy_eV_per_atom": -1.381, "structure_is_from": "the Materials Project"}, {"formula": "O2", "space_group": "C2/m", "share_of_atoms": 0.028, "formation_energy_eV_per_atom": -0.028, "structure_is_from": "the Materials Project"}], "energy_above_that_mixture_meV_per_atom": -154}, "measured": ["Measured: volume 18.70 Å³/atom (diffraction)."], "notes_on_the_results": {"notes": ["An estimate puts this formula's other structure higher. It rests on a stored DFT result in the DFT code's r²SCAN+rVV10, shifted by a fit to the scale of the DFT code's r²SCAN. Only the shift depends on a structure that a learned potential relaxed. The nearest is in space group Pnma, and is estimated to lie about 5 meV per atom higher.", "The relaxed crystal is itself among the listed phases, one from the Materials Project, and the Materials Project or the COD lists a sample in its space group.", "No moments survive from a start with parallel spins.", "The band gap is direct, at Γ. The valence bands are as high at a point near k = (0.11, 0.11, 0), to within 0.01 eV. Here k is in the reciprocal axes of the conventional cell."]}, "run_times": {"relaxation_and_ground_state": ["The learned potential PET-MAD, first guess at the structure, which DFT may not use (12 atoms): 16 s on 4 vCPUs (AMD EPYC).", "r²SCAN single point, 2 runs (12 atoms): 11 s (200 k-points) and 12 s (4×4×4 k-mesh, spin-polarised) on 4 vCPUs (Intel Xeon).", "r²SCAN relaxation (12 atoms, 4×4×4 k-mesh, 6 steps): 12 s on 4 vCPUs (Intel Xeon).", "r²SCAN single point with band energies, 2 runs (12 atoms, 4×4×4 k-mesh): 10 s (bands at 13 k-points) and 14 s (bands at 62 k-points) on 4 vCPUs (Intel Xeon).", "Together these used 5.0 vCPU-minutes."]}}